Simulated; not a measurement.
{"formula": "BaPt5Si12", "space_group": "C2/m", "property": "Bader charges", "method": {"name": "r²SCAN, with Bader's analysis of the density", "program": "our DFT code", "known_error": "In our tests on over 100 crystals, our DFT code's and VASP's mean charges of an element differed by 0.01 e in the median, and by about 0.3 e at most, in perchlorates, where our DFT code's match a calculation with all the electrons."}, "notes": ["Sites are numbered by element in the order of the structure's list, and are given only where an element's atoms differ by 0.05 e or more.", "A Bader charge is not an oxidation state: in a salt it's usually smaller, and in an alloy it also counts how the atoms share the space.", "Our own script averages the atoms' charges, and gives any maximum of the density on a bond between two like atoms of a non-metal or metalloid to those atoms.", "Electrons between the atoms, as in an electride, count as an atom's unless the density has a maximum there.", "The values leave out spin–orbit coupling."], "structure": {"cell": {"a": 6.139, "b": 32.56, "c": 6.123, "beta": 90.14}, "sites": [["Ba", "4g", 0, 0.1249, 0], ["Pt", "2a", 0, 0, 0], ["Pt", "2d", 0, 0.5, 0.5], ["Pt", "4g", 0, 0.296, 0], ["Pt", "4g", 0, 0.4241, 0], ["Pt", "4h", 0, 0.0755, 0.5], ["Pt", "4h", 0, 0.2027, 0.5], ["Si", "8j", 0.0016, 0.3613, 0.2186], ["Si", "8j", 0.1366, 0.2211, 0.866], ["Si", "8j", 0.1378, 0.283, 0.6305], ["Si", "8j", 0.2185, 0.1383, 0.5007], ["Si", "8j", 0.2478, 0.46, 0.2517], ["Si", "8j", 0.2482, 0.46, 0.7487]], "relaxed_in": "r²SCAN", "starting_structure": "a calculated one from the Materials Project"}, "values": {"mean_charges_e": {"Ba": 1.29, "Pt": -1.74, "Si": 0.62}, "charges_of_unlike_sites_e": {"Pt1": -1.6, "Pt2": -1.71, "Pt3": -1.74, "Pt4": -1.78, "Pt5": -1.79, "Pt6": -1.74, "Si1": 0.4, "Si2": 0.48, "Si3": 0.6, "Si4": 0.43, "Si5": 0.9, "Si6": 0.9}, "mean_basin_volumes_Å3": {"Ba": 23.1, "Pt": 23.5, "Si": 13.8}}, "ground_state": {"method": "r²SCAN", "program": "our DFT code", "energy_above_hull_meV_per_atom": 9, "magnetic_order": "none"}, "run_times": {"this_property": ["Our DFT code, r²SCAN single point with Bader charges (36 atoms, 144 k-points): 1.7 min on 16 vCPUs (Intel Xeon)."]}}